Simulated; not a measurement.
{"reaction": "Rh(acac)(chd) + H2 → RhH(chd) + Hacac", "what": "Exchange of acac in (acetylacetonato)(1,3-cyclohexadiene)rhodium with H2, in the gas", "ligands": {"acac": "acetylacetonato", "chd": "1,3-cyclohexadiene"}, "about": "Each species is calculated as one uncharged molecule in vacuum, in its lowest form found, whatever its form in a real solid, liquid or vapour. Molecules are chosen to fill series, and some have never been made.", "series": ["Exchange of acac in M(acac)(chd) with H2, in the gas", "Exchange of X in Rh(chd)X with H2, in the gas"], "method": {"program": "The DFT code, in Gaussian basis sets, with all electrons and scalar relativity (X2C).", "structures": "Shapes, conformers and spins were searched with the learned potential OrbMol-v2. The lowest few of each spin were then relaxed in PBE0-D3(BJ), which also gave the harmonic vibrations. That used x2c-TZVPPall on C and H, and the energies' basis on other atoms.", "energies": "Single points on those structures, each with a search for lower electronic states, in x2c-TZVPPall (quadruple zeta from K on) with added diffuse functions, and with no counterpoise correction. Open shells are unrestricted, and so is a singlet where that lowers it. Each species has the spin that is lowest in ωB97M-V, which is the main method. ωB97M(2) is a double hybrid. Its second-order term can fail badly for a partly filled d shell, above all in the first row.", "CCSD(T)": "On restricted Hartree–Fock orbitals, in x2c-TZVPPall, plus MP2's change on going to x2c-QZVPPall with added diffuse functions. Hf to Hg instead have cc-pwCVTZ-PP and cc-pwCVQZ-PP, with core potentials. The valence is correlated, with any shells just under it, and the rest is frozen. It isn't extrapolated to a complete basis.", "thermal_terms": "An ideal gas at 1 bar, of rigid rotors with PBE0-D3(BJ)'s unscaled harmonic vibrations. The entropy of modes under about 100 cm⁻¹ is damped by Grimme's formula. Only one conformer counts, so entropies and free energies of floppy molecules are rough. All the methods share these terms, and the spin–orbit shift.", "charges_and_bond_orders": "Intrinsic charges and spin populations come from the DFT code's own form of intrinsic atomic orbitals, and bond orders are Wiberg–Mayer indices in similar orbitals.", "spin_orbit_coupling": "Its shift is that of self-consistent two-component PBE0, in a triple-zeta basis with spin–orbit core potentials on heavy atoms. A light degenerate radical has its first-order lowering instead, and a free F, Cl or Br atom has its hydride's shift plus that lowering (an atom's from the DFT code's built-in PBE atom)."}, "check_against_measurements": "This reaction counts as unchecked, as the check had too few cases like it. On 30 measured exchange enthalpies (nearly all the mean, per ligand, of replacing all of a centre's halides, methyls or hydrides with HF or water), ωB97M-V is off by a mean of 5 kJ/mol (11%), and passes the marks that were set beforehand.", "check_of_the_search": "Of 139 random reactions that were searched again, with 2.5 times the effort and other random starts, 0 of 263 species and 2 of 32 saddles came out over 4 kJ/mol lower. The largest fall in a barrier was 41 kJ/mol (13%). The reaction enthalpies moved by a mean of 0.1 kJ/mol (0.04%). That leaves out 1 whose repeat hadn't ended.", "products_less_reactants": {"enthalpy_at_298_K_kJ_per_mol": {"ωB97M-V": 167.7, "PBE0-D3(BJ)": 162.7, "r²SCAN-D4": 182.1, "ωB97M(2)": 190.7, "CCSD(T)": 184.7}, "agreement": "The 5 values agree on its sign. They span 28 kJ/mol, or 17% of ωB97M-V's.", "its_parts_kJ_per_mol": {"ωB97M-V electronic energy": 158.6, "spin–orbit shift": -0.1, "PBE0-D3(BJ) zero-point energy": 16.1, "heating to 298 K": -6.9}, "PBE0-D3(BJ)_entropy_at_298_K_J_per_mol_K": 86, "ωB97M-V_Gibbs_energy_at_1_bar_kJ_per_mol": {"298 K": 142, "500 K": 123, "700 K": 105}, "D3(BJ)_dispersion's_part_of_PBE0's_value_kJ_per_mol": 11.7}, "barrier": {"path": "One step, in the reactant's spin, in which one molecule of the co-reactant binds to the centre, and passes a hydrogen to the leaving ligand's donor atom. No other mechanism was searched, and one may be faster. Oxidative addition followed by reductive elimination, a common path on a centre with d electrons to spare, wasn't searched.", "search": "It's the lowest found in 24 tries with the learned potential OrbMol-v2, refined in PBE0-D3(BJ). Only the potential's own saddle, which lies close by, was followed downhill to both sides.", "check_against_measurements": "This kind of step is unchecked, as the check had no such case. A check on 9 measured activation energies (of β-hydride elimination from alkyls of B, Al and Ga, and of the decay of SiH4, Si2H6 and GeH4) missed its marks, as only 5 gave a saddle in PBE0. With ωB97M-V added for such saddles, 9 of the same cases give one, and ωB97M-V is off by a mean of 10 kJ/mol (6.3%), and most on Si2H6, whose saddle lies under its products. Its changes between like molecules are 83% off, and too few are clear for a verdict.", "notes": ["In enthalpy the saddle lies below the separate products, so parting those takes more than this barrier."], "from_the_separate_reactants_to_the_saddle_without_tunnelling": {"enthalpy_at_298_K_kJ_per_mol": {"ωB97M-V": 107.2, "PBE0-D3(BJ)": 91.9, "r²SCAN-D4": 96.9, "ωB97M(2)": 112.9, "CCSD(T)": 112.5}, "agreement": "The 5 values agree on its sign. They span 21 kJ/mol, or 20% of ωB97M-V's.", "its_parts_kJ_per_mol": {"ωB97M-V electronic energy": 104.1, "spin–orbit shift": 0.0, "PBE0-D3(BJ) zero-point energy": 9.0, "heating to 298 K": -5.9}, "PBE0-D3(BJ)_entropy_at_298_K_J_per_mol_K": -101, "ωB97M-V_Gibbs_energy_at_1_bar_kJ_per_mol": {"298 K": 137, "500 K": 160, "700 K": 184}, "D3(BJ)_dispersion's_part_of_PBE0's_value_kJ_per_mol": -5.2}, "saddle_in_PBE0-D3(BJ)": {"imaginary_wavenumber_cm⁻¹": 633, "breaking": [{"bond": "H–H", "length_Å": 0.954, "order": 0.48}, {"bond": "Rh–O", "length_Å": 2.984, "order": 0.05}], "forming": [{"bond": "O–H", "length_Å": 1.364, "order": 0.27}, {"bond": "Rh–H", "length_Å": 1.695, "order": 0.3}], "moving_hydrogen's_intrinsic_charge_e": 0.18, "centre's_intrinsic_charge_e": 0.55, "atoms_Å": "Rh 0.000 0.000 0.000; C 3.137 -3.255 -2.432; C 2.099 -2.620 -1.547; O 2.296 -1.400 -1.292; C 1.040 -3.429 -1.105; C -0.179 -3.083 -0.507; C -1.135 -4.203 -0.191; O -0.630 -1.937 -0.236; H 2.965 -4.317 -2.595; H 4.125 -3.105 -1.992; H 3.135 -2.740 -3.395; H 1.141 -4.478 -1.345; H -2.063 -4.048 -0.745; H -1.386 -4.161 0.871; H -0.732 -5.185 -0.428; C -1.185 1.530 -2.166; C 0.213 2.128 -1.958; C 0.723 1.868 -0.565; C -0.117 1.977 0.566; C -1.450 1.483 0.368; C -1.753 0.969 -0.891; H -1.874 2.282 -2.567; H -1.148 0.731 -2.909; H 0.918 1.704 -2.675; H 0.207 3.210 -2.135; H 1.782 2.047 -0.411; H 0.232 2.279 1.544; H -2.108 1.339 1.217; H -2.663 0.385 -0.985; H 1.480 -0.500 0.658; H 1.683 -0.842 -0.209"}}, "rates": {"method": "Transition-state theory for this one path, with no tunnelling or recrossing, for a free precursor molecule in 100 Pa of the co-reactant. It's capped where the step or its reverse would outrun the collisions of hard spheres 5 Å across. Oxidative addition followed by reductive elimination, a common path on a centre with d electrons to spare, wasn't searched. It's the forward rate alone, in the high-pressure limit, so a small molecule at a reactor's pressure can be far slower, and a surface far faster. The rates aren't checked against measurements, and an error of 10 kJ/mol changes one 8-fold at 300 °C. The methods share their entropies, whose error can be tenfold too, and isn't in the spread.", "200 °C": {"log10_of_the_rate_per_s": {"ωB97M-V": -7.3, "PBE0-D3(BJ)": -6.6, "r²SCAN-D4": -8.7, "ωB97M(2)": -9.7, "CCSD(T)": -9.0}, "spread_across_methods_in_powers_of_ten": 3.1, "in_ωB97M-V": {"set_by": "the saddle", "ΔH_kJ_per_mol": 104, "log10_of_the_prefactor_of_exp(−ΔH/RT)_per_s": 4.2}}, "300 °C": {"log10_of_the_rate_per_s": {"ωB97M-V": -5.3, "PBE0-D3(BJ)": -3.9, "r²SCAN-D4": -5.3, "ωB97M(2)": -6.1, "CCSD(T)": -5.8}, "spread_across_methods_in_powers_of_ten": 2.1, "in_ωB97M-V": {"set_by": "the saddle", "ΔH_kJ_per_mol": 103, "log10_of_the_prefactor_of_exp(−ΔH/RT)_per_s": 4.1}}, "400 °C": {"log10_of_the_rate_per_s": {"ωB97M-V": -3.9, "PBE0-D3(BJ)": -2.7, "r²SCAN-D4": -3.1, "ωB97M(2)": -4.3, "CCSD(T)": -4.3}, "spread_across_methods_in_powers_of_ten": 1.6, "in_ωB97M-V": {"set_by": "the saddle", "ΔH_kJ_per_mol": 103, "log10_of_the_prefactor_of_exp(−ΔH/RT)_per_s": 4.1}}}, "species": [{"species": "Rh(acac)(chd)", "name": "(acetylacetonato)(1,3-cyclohexadiene)rhodium", "formula": "C11H15O2Rh", "spin": "singlet", "spins_tried": ["singlet", "triplet"], "starts_relaxed": {"by the learned potential": 54, "by DFT, until clearly higher": 4}, "in_PBE0-D3(BJ)": {"bonds_to_the_centre": [{"ligand": "acac", "count": 1, "binds": "by 2 of its 2 possible donor atoms", "distances_Å": {"Rh–O": [2.037, 2.038]}, "sum_of_those_bonds'_orders": 0.69, "ligand's_intrinsic_charge_e": -0.53}, {"ligand": "chd", "count": 1, "binds": "by 4 of its 4 possible donor atoms", "distances_Å": {"Rh–C": [2.062, 2.062, 2.112, 2.113]}, "sum_of_those_bonds'_orders": 1.99, "ligand's_intrinsic_charge_e": -0.12}], "angles_degrees": {"O–Rh–O": [90], "O–Rh–chd": [135]}, "centre's_charge_e": {"intrinsic": 0.65, "Bader": 0.69}, "dipole_moment_D": 0.38, "highest_filled_level_eV": -5.9, "orbital_gap_eV": 4.97, "zero_point_energy_kJ_per_mol": 626.4, "entropy_at_298_K_J_per_mol_K": 499, "strongest_harmonic_infrared_bands_[cm⁻¹,km/mol]": [[1449, 142], [1471, 83], [1576, 370], [1641, 542], [3034, 86]], "atoms_Å": "Rh 0.000 0.000 0.000; C 3.188 -2.672 -1.163; C 1.825 -2.228 -0.715; O 1.682 -0.975 -0.607; C 0.845 -3.192 -0.469; C -0.476 -2.928 -0.097; C -1.428 -4.075 0.075; O -0.978 -1.785 0.109; H 3.272 -3.755 -1.232; H 3.935 -2.294 -0.463; H 3.406 -2.229 -2.136; H 1.121 -4.227 -0.610; H -2.266 -3.952 -0.614; H -1.839 -4.051 1.087; H -0.956 -5.040 -0.100; C -1.759 1.983 -1.227; C -0.337 2.416 -1.607; C 0.673 1.906 -0.613; C 0.413 1.869 0.768; C -0.920 1.463 1.125; C -1.762 1.165 0.039; H -2.415 2.852 -1.097; H -2.201 1.387 -2.028; H -0.076 2.036 -2.596; H -0.263 3.508 -1.671; H 1.714 1.970 -0.914; H 1.187 1.958 1.519; H -1.178 1.238 2.152; H -2.681 0.632 0.261"}}, {"species": "H2", "name": "hydrogen", "formula": "H2", "smiles": "[H][H]", "spin": "singlet"}, {"species": "RhH(chd)", "name": "(1,3-cyclohexadiene)hydridorhodium", "formula": "C6H9Rh", "spin": "singlet", "spins_tried": ["singlet", "triplet"], "starts_relaxed": {"by the learned potential": 46, "by DFT, until clearly higher": 5}, "in_PBE0-D3(BJ)": {"bonds_to_the_centre": [{"ligand": "H", "count": 1, "distances_Å": {"Rh–H": 1.598}, "bond_order": 0.71, "relaxed_force_constant_N_per_m": 198, "ligand's_intrinsic_charge_e": -0.27}, {"ligand": "chd", "count": 1, "binds": "by 4 of its 4 possible donor atoms", "distances_Å": {"Rh–C": [2.017, 2.061, 2.166, 2.308]}, "sum_of_those_bonds'_orders": 1.85, "ligand's_intrinsic_charge_e": -0.09}], "angles_degrees": {"H–Rh–chd": [133]}, "centre's_charge_e": {"intrinsic": 0.36, "Bader": 0.3}, "dipole_moment_D": 2.42, "highest_filled_level_eV": -5.79, "orbital_gap_eV": 4.12, "zero_point_energy_kJ_per_mol": 346.0, "entropy_at_298_K_J_per_mol_K": 349, "strongest_harmonic_infrared_bands_[cm⁻¹,km/mol]": [[420, 30], [828, 33], [1962, 391], [3023, 39], [3047, 29]], "atoms_Å": "Rh 0.000 0.000 0.000; H -0.462 -1.186 0.967; C 1.145 2.630 0.425; C 1.898 1.742 1.417; C 1.742 0.284 1.064; C 1.993 -0.139 -0.273; C 1.555 0.786 -1.287; C 0.900 1.934 -0.883; H 1.690 3.565 0.248; H 0.179 2.926 0.846; H 2.968 1.987 1.413; H 1.545 1.923 2.433; H 1.951 -0.426 1.856; H 2.444 -1.088 -0.534; H 1.559 0.483 -2.327; H 0.374 2.505 -1.641"}}, {"species": "Hacac", "name": "acetylacetone (enol)", "formula": "C5H8O2", "smiles": "CC(=O)/C=C(/C)O", "spin": "singlet"}], "run_times": ["search over shapes, conformers and spins, with the learned potential OrbMol-v2, 4 runs (2 to 29 atoms): 10 to 350 s each on 4 vCPUs (AMD EPYC).", "PBE0-D3(BJ) relaxations and vibrations, in the DFT code (29 atoms): 763 s on 16 vCPUs (AMD EPYC).", "single points in four functionals, with PBE0's charges and bond orders, in the DFT code, 2 runs (29 to 31 atoms): 342 to 476 s each on 16 vCPUs (AMD EPYC).", "PBE0-D3(BJ) relaxations and vibrations, in the DFT code, 2 runs (2 to 15 atoms): 3 to 47 s each on 4 vCPUs (AMD EPYC).", "single points in four functionals, with PBE0's charges and bond orders, in the DFT code, 2 runs (2 to 15 atoms): 10 to 66 s each on 4 vCPUs (AMD EPYC).", "PBE0-D3(BJ) relaxations and vibrations, in the DFT code (16 atoms): 281 s on 8 vCPUs (AMD EPYC).", "single points in four functionals, with PBE0's charges and bond orders, in the DFT code (16 atoms): 414 s on 8 vCPUs (AMD EPYC).", "PBE0 single points without and with spin–orbit coupling, in the DFT code (29 atoms): 51 s on 8 vCPUs (AMD EPYC).", "CCSD(T) in a triple-zeta basis, and MP2 in a quadruple-zeta one, in the DFT code, 2 runs (29 to 31 atoms): 97 to 117 s each on one H200.", "PBE0 single points without and with spin–orbit coupling, in the DFT code, 3 runs (2 to 16 atoms): 3 to 19 s each on 4 vCPUs (AMD EPYC).", "CCSD(T) in a triple-zeta basis, and MP2 in a quadruple-zeta one, in the DFT code (2 atoms): 3 s on 4 vCPUs (AMD EPYC).", "CCSD(T) in a triple-zeta basis, and MP2 in a quadruple-zeta one, in the DFT code, 2 runs (15 to 16 atoms): 54 to 251 s each on 16 vCPUs (AMD EPYC).", "search for the saddle point, with the learned potential OrbMol-v2 (31 atoms): 827 s on 4 vCPUs (AMD EPYC).", "PBE0-D3(BJ) saddle search and vibrations, in the DFT code (31 atoms): 335 s on 16 vCPUs (AMD EPYC).", "PBE0 single points without and with spin–orbit coupling, in the DFT code (31 atoms): 33 s on 16 vCPUs (AMD EPYC)."]}